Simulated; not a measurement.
{"material": "amorphous Mg₀.₉La₀.₁O₀.₆₄N₀.₂₇ on Si", "family": "amorphous insulators on silicon, germanium and other cubic channels", "design": {"channel": "Si", "host": "Mg", "guest": "La", "share": 0.1, "nitrogen": 0.3}, "what": "one periodic stack of amorphous Mg₀.₉La₀.₁O₀.₆₄N₀.₂₇ and Si(001), with two interfaces", "formula": "La8Mg71N26O60Si88", "method": "A stack is periodic, with two abrupt interfaces on Si(001), and has no native oxide, interlayer, hydrogen or fixed charge. The insulator has just enough extra anions to take the electrons of the faces' cut bonds. The insulator was melted and quenched between the faces by the learned potential PET-MAD, with every mass set to 25 u, under restraints that keep the channel whole, its back bonds free of anions, the anions apart and the film unpolarised. Then r²SCAN relaxed it for up to about eight steps at one k-point, with the channel's inner planes held, and lined up the two sides by the potentials at their atoms. The insulator's edges are medians over 6 cells of the glass alone, which PET-MAD quenched and r²SCAN relaxed. They are from PBE0 with 1/ε∞ of exact exchange, in one snapshot of PET-MAD's zero-point and 300 K vibrations. The channel's edges are HSE06's at r²SCAN's lattice, with the valence edge raised as spin–orbit coupling raises r²SCAN's. The code is our DFT code, but for the channel's lattice and spin–orbit shift and the glass's ε∞, which are VASP's.", "check_against_measurements": {"summary": "This method failed its check, against internal photoemission from one group on 12 channels and photoemission from seven groups on silicon. Between channels, a change in the insulator's conduction edge over the channel's valence edge was 0.68 eV off (root mean square), where 0.5 was allowed and predicting no change gives 0.70. A change of insulator was 0.69 eV off for electrons, against 0.64, and 0.87 for holes, against 0.92. Without silica, both were about twice as far off as predicting no change. Against internal photoemission, the conduction edges of insulators other than silica lay 0.5 eV too low on silicon, on average, and 0.5 eV too high on germanium. Barriers for holes were 0.7 eV too high on average, and Al₂O₃'s and HfO₂'s on silicon 0.9 to 2.3 eV too high. Nine of the alloy channels weren't compared, SiGe among them. The channel's gap, which the barrier for electrons subtracts, is unchecked, as are the density, the permittivity and the bonds.", "properties": {}}, "caveats": ["The potential feels no long-range field, and it sets where the ions near the interface end up, and so the interface's dipole. Melting eight pairs again in r²SCAN moved their mean barriers by up to 0.7 eV, and the standard errors leave that out.", "A stack has a gap if r²SCAN gives it over 0.3 eV at its one k-point. The others are averaged in, and the mean is unsound if they are the majority.", "By our own rule, a cell is partly crystallised if its cations' strongest Bragg peak is over half a perfect crystal's. Glassy ones have 0.15 to 0.4 of it, and some lie between.", "The hybrid's gaps of these glasses can miss those of real films by about 2 eV either way. Silica's is 9.9 eV against a measured 8.9 (Afanas'ev and Stesmans, 2000)."], "against_photoemission": "This very pair wasn't compared. In the check's MgO on Si, the insulator's conduction edge over the channel's valence edge is 0.80 eV below one group's measured value, and the barrier for holes is 0.31 eV above what follows from that group's gap of the insulator. Nitrogen moves the valence edge, and this design may miss by another amount.", "this_stack": {"electron_barrier_ev": 0.324, "hole_barrier_ev": 1.755, "r2scan_gap_at_one_k_point_ev": 0.719}, "mean_of_all_stacks": {"electron_barrier_ev": 0.457, "hole_barrier_ev": 1.623, "percent_with_a_gap": 80.0}, "partly_crystallised": false, "strongest_bragg_peak_of_the_cations": 0.151, "mean_atom_of_the_channel_faces": {"bonds_to_insulator_anions": 1.938, "bonds_to_insulator_cations": 0.375, "bonds_along_the_face": 0.125, "share_with_under_four_bonds": 0.0}, "largest_force_left_ev_angstrom": 1.776, "quench_ps": 14.4, "structure_from_learned_potential": {"lattice_angstrom": [[10.88, 0.0, 0.0], [0.0, 10.88, 0.0], [0.0, 0.0, 33.387]], "sites_fractional": [["Si", 0.9834, 0.9825, 0.405], ["Si", 0.2727, 0.2395, 0.4095], ["Si", 0.9952, 0.4651, 0.4138], ["Si", 0.285, 0.7793, 0.4081], ["Si", 0.5051, 0.9653, 0.4067], ["Si", 0.7768, 0.2719, 0.4076], ["Si", 0.4656, 0.4579, 0.4154], ["Si", 0.7719, 0.7622, 0.404], ["Si", 0.1322, 0.3604, 0.3698], ["Si", 0.3935, 0.1184, 0.3671], ["Si", 0.1342, 0.8763, 0.3681], ["Si", 0.3782, 0.6178, 0.3709], ["Si", 0.6231, 0.3761, 0.3707], ["Si", 0.8783, 0.1276, 0.3649], ["Si", 0.6317, 0.8623, 0.3622], ["Si", 0.8901, 0.6149, 0.3705], ["Si", 0.0041, 0.2519, 0.3255], ["Si", 0.2548, 0.0042, 0.3267], ["Si", 0.0041, 0.7491, 0.3277], ["Si", 0.2483, 0.4986, 0.3286], ["Si", 0.5063, 0.2514, 0.3265], ["Si", 0.75, 0.0016, 0.325], ["Si", 0.4958, 0.7408, 0.3259], ["Si", 0.7503, 0.5015, 0.3286], ["Si", 0.125, 0.125, 0.2851], ["Si", 0.375, 0.375, 0.2851], ["Si", 0.125, 0.625, 0.2851], ["Si", 0.375, 0.875, 0.2851], ["Si", 0.625, 0.125, 0.2851], ["Si", 0.875, 0.375, 0.2851], ["Si", 0.625, 0.625, 0.2851], ["Si", 0.875, 0.875, 0.2851], ["Si", 0.0, 0.0, 0.2444], ["Si", 0.25, 0.25, 0.2444], ["Si", 0.0, 0.5, 0.2444], ["Si", 0.25, 0.75, 0.2444], ["Si", 0.5, 0.0, 0.2444], ["Si", 0.75, 0.25, 0.2444], ["Si", 0.5, 0.5, 0.2444], ["Si", 0.75, 0.75, 0.2444], ["Si", 0.125, 0.375, 0.2037], ["Si", 0.375, 0.125, 0.2037], ["Si", 0.125, 0.875, 0.2037], ["Si", 0.375, 0.625, 0.2037], ["Si", 0.625, 0.375, 0.2037], ["Si", 0.875, 0.125, 0.2037], ["Si", 0.625, 0.875, 0.2037], ["Si", 0.875, 0.625, 0.2037], ["Si", 0.0, 0.25, 0.1629], ["Si", 0.25, 0.0, 0.1629], ["Si", 0.0, 0.75, 0.1629], ["Si", 0.25, 0.5, 0.1629], ["Si", 0.5, 0.25, 0.1629], ["Si", 0.75, 0.0, 0.1629], ["Si", 0.5, 0.75, 0.1629], ["Si", 0.75, 0.5, 0.1629], ["Si", 0.125, 0.125, 0.1222], ["Si", 0.375, 0.375, 0.1222], ["Si", 0.125, 0.625, 0.1222], ["Si", 0.375, 0.875, 0.1222], ["Si", 0.625, 0.125, 0.1222], ["Si", 0.875, 0.375, 0.1222], ["Si", 0.625, 0.625, 0.1222], ["Si", 0.875, 0.875, 0.1222], ["Si", 0.9985, 0.0084, 0.0829], ["Si", 0.244, 0.2504, 0.0807], ["Si", 0.9935, 0.5055, 0.0807], ["Si", 0.2548, 0.7458, 0.0827], ["Si", 0.507, 0.9959, 0.0792], ["Si", 0.7431, 0.2527, 0.082], ["Si", 0.4977, 0.503, 0.0798], ["Si", 0.752, 0.7434, 0.0787], ["Si", 0.1043, 0.3698, 0.0406], ["Si", 0.3775, 0.1277, 0.0412], ["Si", 0.1358, 0.8857, 0.0477], ["Si", 0.3743, 0.6285, 0.0385], ["Si", 0.6257, 0.3769, 0.0385], ["Si", 0.8709, 0.1332, 0.0425], ["Si", 0.6327, 0.8665, 0.0356], ["Si", 0.8726, 0.6194, 0.0339], ["Si", 0.9408, 0.288, 0.997], ["Si", 0.2775, 0.9827, 0.001], ["Si", 0.0046, 0.7791, 0.006], ["Si", 0.2469, 0.4828, 0.004], ["Si", 0.4701, 0.2763, 0.0004], ["Si", 0.7928, 0.9815, 0.9989], ["Si", 0.5114, 0.7949, 0.9776], ["Si", 0.7702, 0.4517, 0.9906], ["N", 0.3933, 0.8778, 0.4293], ["Mg", 0.0536, 0.3178, 0.5786], ["N", 0.4052, 0.1811, 0.5991], ["N", 0.9698, 0.7822, 0.8436], ["O", 0.7437, 0.5447, 0.5271], ["Mg", 0.0178, 0.2786, 0.6673], ["N", 0.1877, 0.9996, 0.838], ["O", 0.6997, 0.3963, 0.6226], ["O", 0.1965, 0.2985, 0.688], ["N", 0.187, 0.9105, 0.7427], ["O", 0.862, 0.9364, 0.5969], ["Mg", 0.8009, 0.1203, 0.747], ["Mg", 0.8244, 0.5317, 0.901], ["Mg", 0.779, 0.2432, 0.5988], ["O", 0.2379, 0.5615, 0.5189], ["N", 0.9838, 0.2273, 0.9528], ["Mg", 0.6252, 0.848, 0.4858], ["Mg", 0.6045, 0.7901, 0.8496], ["Mg", 0.1215, 0.7261, 0.716], ["Mg", 0.5226, 0.4215, 0.6259], ["Mg", 0.9401, 0.8967, 0.498], ["N", 0.9221, 0.4402, 0.6721], ["N", 0.6848, 0.3033, 0.7264], ["Mg", 0.3009, 0.3335, 0.5791], ["O", 0.6454, 0.6646, 0.6128], ["Mg", 0.6247, 0.4828, 0.831], ["O", 0.9304, 0.1543, 0.7014], ["Mg", 0.2795, 0.0501, 0.786], ["Mg", 0.7836, 0.0265, 0.4475], ["Mg", 0.0116, 0.0393, 0.5845], ["Mg", 0.2412, 0.8087, 0.6302], ["O", 0.9022, 0.6545, 0.9354], ["O", 0.4493, 0.1734, 0.5073], ["Mg", 0.6167, 0.1557, 0.4886], ["Mg", 0.0882, 0.6393, 0.8556], ["O", 0.7097, 0.6128, 0.7007], ["O", 0.1791, 0.4512, 0.6072], ["Mg", 0.5706, 0.589, 0.9183], ["N", 0.4533, 0.5084, 0.6748], ["Mg", 0.0968, 0.882, 0.8771], ["N", 0.2222, 0.0047, 0.9545], ["Mg", 0.7516, 0.0224, 0.5539], ["La", 0.5268, 0.2382, 0.7698], ["Mg", 0.0979, 0.1248, 0.4896], ["O", 0.6081, 0.8498, 0.9452], ["Mg", 0.1514, 0.8724, 0.5439], ["O", 0.7014, 0.1835, 0.8909], ["O", 0.6049, 0.9245, 0.5766], ["O", 0.1252, 0.9086, 0.6021], ["Mg", 0.1169, 0.5396, 0.776], ["O", 0.4417, 0.6895, 0.9498], ["Mg", 0.0226, 0.0019, 0.7217], ["Mg", 0.2645, 0.7919, 0.9496], ["Mg", 0.7372, 0.809, 0.598], ["N", 0.5194, 0.7073, 0.5143], ["Mg", 0.34, 0.3935, 0.932], ["La", 0.8307, 0.8286, 0.9145], ["La", 0.3857, 0.6541, 0.7764], ["Mg", 0.6023, 0.0963, 0.6921], ["O", 0.0401, 0.0081, 0.5288], ["O", 0.2285, 0.7269, 0.4501], ["O", 0.5293, 0.4929, 0.7777], ["Mg", 0.5739, 0.9186, 0.7687], ["O", 0.9659, 0.4316, 0.5425], ["N", 0.2294, 0.1494, 0.4483], ["Mg", 0.5279, 0.2766, 0.5533], ["O", 0.6864, 0.9868, 0.7282], ["O", 0.9516, 0.2176, 0.8555], ["Mg", 0.1095, 0.1291, 0.8769], ["O", 0.7351, 0.2003, 0.4481], ["Mg", 0.5971, 0.5859, 0.5618], ["O", 0.12, 0.7009, 0.6571], ["O", 0.7136, 0.7326, 0.4478], ["N", 0.1912, 0.262, 0.5327], ["Mg", 0.6162, 0.015, 0.9192], ["La", 0.8039, 0.7943, 0.7281], ["O", 0.7681, 0.948, 0.5009], ["Mg", 0.3525, 0.0242, 0.4701], ["O", 0.1898, 0.7261, 0.8992], ["N", 0.7016, 0.4591, 0.9444], ["Mg", 0.3565, 0.9213, 0.7166], ["Mg", 0.864, 0.0532, 0.6518], ["O", 0.755, 0.0473, 0.9562], ["O", 0.8636, 0.883, 0.4149], ["O", 0.5507, 0.3057, 0.8393], ["O", 0.3625, 0.3841, 0.9927], ["N", 0.3578, 0.357, 0.4311], ["O", 0.9879, 0.0039, 0.904], ["N", 0.6881, 0.6358, 0.8696], ["N", 0.9195, 0.8959, 0.9848], ["Mg", 0.8648, 0.1451, 0.912], ["N", 0.9681, 0.1942, 0.6138], ["Mg", 0.2936, 0.5725, 0.5776], ["Mg", 0.8045, 0.9624, 0.8183], ["La", 0.2939, 0.1184, 0.6564], ["Mg", 0.5805, 0.0978, 0.8476], ["Mg", 0.179, 0.2972, 0.7457], ["La", 0.5009, 0.7113, 0.6629], ["O", 0.192, 0.4863, 0.9568], ["O", 0.5238, 0.5052, 0.4582], ["O", 0.8776, 0.3731, 0.4247], ["O", 0.3568, 0.908, 0.659], ["O", 0.3028, 0.2315, 0.7802], ["N", 0.0425, 0.3581, 0.7811], ["Mg", 0.7777, 0.5527, 0.6426], ["Mg", 0.0887, 0.3522, 0.923], ["O", 0.9301, 0.8948, 0.681], ["O", 0.6916, 0.9423, 0.8669], ["O", 0.3867, 0.8769, 0.9897], ["N", 0.234, 0.5662, 0.824], ["Mg", 0.0376, 0.5492, 0.6368], ["O", 0.4822, 0.2393, 0.9521], ["Mg", 0.3389, 0.1244, 0.9231], ["N", 0.4531, 0.4505, 0.5653], ["O", 0.5856, 0.0023, 0.4491], ["Mg", 0.1149, 0.4216, 0.5091], ["O", 0.4289, 0.4935, 0.8929], ["Mg", 0.9105, 0.608, 0.5491], ["Mg", 0.7613, 0.2576, 0.8401], ["O", 0.364, 0.7213, 0.5994], ["O", 0.0169, 0.4887, 0.8877], ["Mg", 0.9879, 0.8129, 0.63], ["O", 0.1173, 0.7263, 0.978], ["Mg", 0.3699, 0.9429, 0.8501], ["Mg", 0.3264, 0.0988, 0.5481], ["Mg", 0.3182, 0.2735, 0.4849], ["Mg", 0.8014, 0.3733, 0.5257], ["O", 0.9026, 0.6589, 0.6077], ["O", 0.9751, 0.6533, 0.7514], ["Mg", 0.3652, 0.782, 0.4855], ["La", 0.3207, 0.3606, 0.8398], ["Mg", 0.073, 0.6136, 0.9355], ["N", 0.2377, 0.2675, 0.8978], ["N", 0.7048, 0.2136, 0.5427], ["Mg", 0.5602, 0.0727, 0.6073], ["N", 0.9351, 0.0127, 0.7764], ["Mg", 0.4168, 0.5356, 0.5071], ["N", 0.3225, 0.9243, 0.5235], ["O", 0.2267, 0.5747, 0.7308], ["Mg", 0.3367, 0.6455, 0.8724], ["O", 0.7065, 0.8097, 0.7953], ["N", 0.695, 0.1329, 0.6426], ["Mg", 0.0404, 0.0394, 0.9593], ["O", 0.4283, 0.7708, 0.8418], ["O", 0.0134, 0.7433, 0.5192], ["O", 0.9783, 0.0299, 0.452], ["Mg", 0.4539, 0.8285, 0.5596], ["O", 0.8026, 0.4328, 0.8293], ["Mg", 0.6147, 0.3119, 0.9179], ["Mg", 0.758, 0.2983, 0.6709], ["Mg", 0.0692, 0.8934, 0.7972], ["Mg", 0.8196, 0.6879, 0.826], ["Mg", 0.6518, 0.6036, 0.4809], ["Mg", 0.586, 0.4783, 0.7187], ["Mg", 0.9764, 0.3917, 0.8386], ["La", 0.8708, 0.4503, 0.7387], ["O", 0.7078, 0.1279, 0.8028], ["Mg", 0.117, 0.6486, 0.4835], ["O", 0.0497, 0.5026, 0.4578], ["O", 0.462, 0.0219, 0.8023], ["O", 0.4606, 0.0426, 0.8901], ["O", 0.4301, 0.0982, 0.7094], ["Mg", 0.0062, 0.1687, 0.8006], ["O", 0.48, 0.8029, 0.7339], ["Mg", 0.2749, 0.4702, 0.6834]]}, "structure_after_r2scan": {"lattice_angstrom": [[10.88, 0.0, 0.0], [0.0, 10.88, 0.0], [0.0, 0.0, 33.387]], "sites_fractional": [["Si", 0.9788, 0.9845, 0.4041], ["Si", 0.2673, 0.2404, 0.4077], ["Si", 0.9911, 0.4671, 0.4117], ["Si", 0.2813, 0.7804, 0.407], ["Si", 0.5017, 0.9673, 0.4057], ["Si", 0.7735, 0.2733, 0.4061], ["Si", 0.4623, 0.4586, 0.4144], ["Si", 0.7683, 0.7638, 0.4028], ["Si", 0.1289, 0.3618, 0.3688], ["Si", 0.3917, 0.1194, 0.3668], ["Si", 0.1313, 0.8781, 0.3678], ["Si", 0.3761, 0.6185, 0.3709], ["Si", 0.62, 0.3772, 0.3701], ["Si", 0.8755, 0.129, 0.364], ["Si", 0.6287, 0.8635, 0.3615], ["Si", 0.8878, 0.6168, 0.37], ["Si", 0.0029, 0.2523, 0.3247], ["Si", 0.2543, 0.0041, 0.3263], ["Si", 0.0033, 0.7499, 0.3272], ["Si", 0.2475, 0.4985, 0.3279], ["Si", 0.5052, 0.2509, 0.3259], ["Si", 0.7491, 0.0011, 0.3244], ["Si", 0.4941, 0.7402, 0.3253], ["Si", 0.7495, 0.5013, 0.3281], ["Si", 0.125, 0.125, 0.2851], ["Si", 0.375, 0.375, 0.2851], ["Si", 0.125, 0.625, 0.2851], ["Si", 0.375, 0.875, 0.2851], ["Si", 0.625, 0.125, 0.2851], ["Si", 0.875, 0.375, 0.2851], ["Si", 0.625, 0.625, 0.2851], ["Si", 0.875, 0.875, 0.2851], ["Si", 0.0, 0.0, 0.2444], ["Si", 0.25, 0.25, 0.2444], ["Si", 0.0, 0.5, 0.2444], ["Si", 0.25, 0.75, 0.2444], ["Si", 0.5, 0.0, 0.2444], ["Si", 0.75, 0.25, 0.2444], ["Si", 0.5, 0.5, 0.2444], ["Si", 0.75, 0.75, 0.2444], ["Si", 0.125, 0.375, 0.2037], ["Si", 0.375, 0.125, 0.2037], ["Si", 0.125, 0.875, 0.2037], ["Si", 0.375, 0.625, 0.2037], ["Si", 0.625, 0.375, 0.2037], ["Si", 0.875, 0.125, 0.2037], ["Si", 0.625, 0.875, 0.2037], ["Si", 0.875, 0.625, 0.2037], ["Si", 0.0, 0.25, 0.1629], ["Si", 0.25, 0.0, 0.1629], ["Si", 0.0, 0.75, 0.1629], ["Si", 0.25, 0.5, 0.1629], ["Si", 0.5, 0.25, 0.1629], ["Si", 0.75, 0.0, 0.1629], ["Si", 0.5, 0.75, 0.1629], ["Si", 0.75, 0.5, 0.1629], ["Si", 0.125, 0.125, 0.1222], ["Si", 0.375, 0.375, 0.1222], ["Si", 0.125, 0.625, 0.1222], ["Si", 0.375, 0.875, 0.1222], ["Si", 0.625, 0.125, 0.1222], ["Si", 0.875, 0.375, 0.1222], ["Si", 0.625, 0.625, 0.1222], ["Si", 0.875, 0.875, 0.1222], ["Si", 0.9959, 0.0106, 0.0831], ["Si", 0.2424, 0.2509, 0.0812], ["Si", 0.9936, 0.5063, 0.0802], ["Si", 0.2549, 0.7508, 0.0802], ["Si", 0.5046, 0.9982, 0.0807], ["Si", 0.7423, 0.2533, 0.0824], ["Si", 0.5005, 0.5029, 0.0786], ["Si", 0.7496, 0.7455, 0.079], ["Si", 0.1008, 0.3645, 0.0409], ["Si", 0.3735, 0.125, 0.0427], ["Si", 0.1275, 0.887, 0.0466], ["Si", 0.3678, 0.6164, 0.0349], ["Si", 0.6247, 0.3745, 0.038], ["Si", 0.8677, 0.1341, 0.0422], ["Si", 0.6291, 0.8749, 0.0381], ["Si", 0.8701, 0.6228, 0.0342], ["Si", 0.9373, 0.2873, 0.9966], ["Si", 0.2707, 0.9848, 0.002], ["Si", 0.9907, 0.7862, 0.0051], ["Si", 0.2403, 0.4694, 0.0022], ["Si", 0.4663, 0.2695, 0.0017], ["Si", 0.7788, 0.9896, 0.9995], ["Si", 0.5057, 0.7927, 0.9858], ["Si", 0.7744, 0.4546, 0.9932], ["N", 0.389, 0.8801, 0.4276], ["Mg", 0.0449, 0.3211, 0.5767], ["N", 0.3982, 0.1898, 0.5973], ["N", 0.9583, 0.7817, 0.8417], ["O", 0.7355, 0.5479, 0.5255], ["Mg", 0.0048, 0.2813, 0.6655], ["N", 0.1791, 0.997, 0.8355], ["O", 0.6862, 0.401, 0.6199], ["O", 0.1828, 0.3041, 0.6863], ["N", 0.1762, 0.9131, 0.7401], ["O", 0.8515, 0.9408, 0.5955], ["Mg", 0.7912, 0.1221, 0.7461], ["Mg", 0.8174, 0.5294, 0.9014], ["Mg", 0.7687, 0.2489, 0.5963], ["O", 0.228, 0.564, 0.518], ["N", 0.9688, 0.23, 0.9502], ["Mg", 0.6184, 0.8511, 0.4843], ["Mg", 0.5937, 0.7868, 0.8493], ["Mg", 0.1079, 0.7312, 0.7133], ["Mg", 0.508, 0.4168, 0.6237], ["Mg", 0.9331, 0.9004, 0.497], ["N", 0.9075, 0.4431, 0.6697], ["N", 0.668, 0.3033, 0.7234], ["Mg", 0.2918, 0.3392, 0.5765], ["O", 0.6364, 0.671, 0.6107], ["Mg", 0.6105, 0.4925, 0.8305], ["O", 0.92, 0.1551, 0.6995], ["Mg", 0.2669, 0.0511, 0.7836], ["Mg", 0.7775, 0.0297, 0.4467], ["Mg", 0.0015, 0.0427, 0.5829], ["Mg", 0.2319, 0.8147, 0.6284], ["O", 0.8946, 0.6561, 0.9341], ["O", 0.4413, 0.1782, 0.5057], ["Mg", 0.6074, 0.1616, 0.4862], ["Mg", 0.0763, 0.6392, 0.8547], ["O", 0.6943, 0.6163, 0.6983], ["O", 0.1699, 0.455, 0.6064], ["Mg", 0.5715, 0.5817, 0.9224], ["N", 0.439, 0.5081, 0.6718], ["Mg", 0.0838, 0.8825, 0.8733], ["N", 0.2141, 0.0145, 0.9556], ["Mg", 0.7409, 0.0292, 0.5522], ["La", 0.5146, 0.2326, 0.768], ["Mg", 0.0902, 0.1297, 0.4885], ["O", 0.5777, 0.8256, 0.9439], ["Mg", 0.1439, 0.8769, 0.5424], ["O", 0.7013, 0.1899, 0.8886], ["O", 0.5948, 0.9297, 0.5748], ["O", 0.114, 0.9113, 0.6003], ["Mg", 0.1019, 0.5451, 0.7738], ["O", 0.4648, 0.6479, 0.9796], ["Mg", 0.0107, 0.0042, 0.7202], ["Mg", 0.2307, 0.821, 0.9473], ["Mg", 0.7276, 0.8135, 0.5948], ["N", 0.5118, 0.7109, 0.5128], ["Mg", 0.3363, 0.402, 0.9295], ["La", 0.8221, 0.8278, 0.914], ["La", 0.3721, 0.6593, 0.7732], ["Mg", 0.5956, 0.1066, 0.6911], ["O", 0.0329, 0.0123, 0.5276], ["O", 0.2249, 0.7287, 0.4491], ["O", 0.5162, 0.5046, 0.7758], ["Mg", 0.5624, 0.9184, 0.7674], ["O", 0.9573, 0.4338, 0.5401], ["N", 0.2214, 0.1527, 0.4469], ["Mg", 0.5203, 0.2812, 0.5514], ["O", 0.6742, 0.9914, 0.7273], ["O", 0.9621, 0.2217, 0.8549], ["Mg", 0.116, 0.129, 0.875], ["O", 0.7314, 0.2047, 0.4473], ["Mg", 0.5884, 0.5876, 0.5604], ["O", 0.1114, 0.7031, 0.6546], ["O", 0.7076, 0.735, 0.4465], ["N", 0.1833, 0.2651, 0.5309], ["Mg", 0.5928, 0.994, 0.921], ["La", 0.7909, 0.796, 0.7265], ["O", 0.7614, 0.9499, 0.5001], ["Mg", 0.3429, 0.0272, 0.4679], ["O", 0.1815, 0.7332, 0.8977], ["N", 0.707, 0.4518, 0.9462], ["Mg", 0.3473, 0.9262, 0.7136], ["Mg", 0.8521, 0.0568, 0.6499], ["O", 0.7234, 0.0529, 0.9579], ["O", 0.8597, 0.8841, 0.4141], ["O", 0.5395, 0.314, 0.8339], ["O", 0.3576, 0.3743, 0.989], ["N", 0.3527, 0.3582, 0.4286], ["O", 0.9835, 0.0032, 0.9027], ["N", 0.6801, 0.6357, 0.8709], ["N", 0.9032, 0.902, 0.9835], ["Mg", 0.8712, 0.1492, 0.9029], ["N", 0.9569, 0.1984, 0.6115], ["Mg", 0.2842, 0.5762, 0.5763], ["Mg", 0.7933, 0.9621, 0.8172], ["La", 0.2869, 0.1289, 0.6551], ["Mg", 0.5754, 0.0948, 0.8493], ["Mg", 0.1673, 0.3054, 0.744], ["La", 0.4896, 0.7099, 0.6602], ["O", 0.1836, 0.4852, 0.956], ["O", 0.5185, 0.5023, 0.458], ["O", 0.8746, 0.3745, 0.4229], ["O", 0.3496, 0.9165, 0.6558], ["O", 0.2877, 0.2343, 0.7791], ["N", 0.0264, 0.3631, 0.7781], ["Mg", 0.7654, 0.5568, 0.6401], ["Mg", 0.0807, 0.3506, 0.9204], ["O", 0.9187, 0.8952, 0.6794], ["O", 0.6789, 0.9398, 0.8675], ["O", 0.37, 0.8663, 0.9876], ["N", 0.2213, 0.569, 0.822], ["Mg", 0.0246, 0.5533, 0.6345], ["O", 0.4909, 0.2195, 0.9555], ["Mg", 0.3385, 0.1303, 0.9248], ["N", 0.4431, 0.4551, 0.5632], ["O", 0.581, 0.0066, 0.4478], ["Mg", 0.107, 0.4245, 0.5071], ["O", 0.4176, 0.5162, 0.8938], ["Mg", 0.9022, 0.6103, 0.5468], ["Mg", 0.7281, 0.2729, 0.8379], ["O", 0.3535, 0.7253, 0.5975], ["O", 0.0083, 0.4897, 0.8863], ["Mg", 0.9771, 0.8162, 0.6277], ["O", 0.1003, 0.736, 0.9752], ["Mg", 0.3596, 0.945, 0.848], ["Mg", 0.3183, 0.1046, 0.5462], ["Mg", 0.3112, 0.2774, 0.4828], ["Mg", 0.7935, 0.3764, 0.5221], ["O", 0.8933, 0.6619, 0.605], ["O", 0.962, 0.6594, 0.7484], ["Mg", 0.3593, 0.7871, 0.4841], ["La", 0.3147, 0.3666, 0.8383], ["Mg", 0.0655, 0.6135, 0.9352], ["N", 0.2377, 0.2709, 0.8969], ["N", 0.6971, 0.2186, 0.5399], ["Mg", 0.5475, 0.074, 0.6065], ["N", 0.9243, 0.0147, 0.7752], ["Mg", 0.4075, 0.5397, 0.5057], ["N", 0.3146, 0.9297, 0.5218], ["O", 0.2124, 0.5782, 0.7281], ["Mg", 0.3238, 0.6528, 0.8689], ["O", 0.6951, 0.8096, 0.7946], ["N", 0.684, 0.1377, 0.6402], ["Mg", 0.0289, 0.0452, 0.9589], ["O", 0.4187, 0.7742, 0.8388], ["O", 0.0061, 0.7463, 0.5176], ["O", 0.9729, 0.0322, 0.4511], ["Mg", 0.4448, 0.8325, 0.5581], ["O", 0.7905, 0.439, 0.8261], ["Mg", 0.6599, 0.2688, 0.9383], ["Mg", 0.7442, 0.3041, 0.6683], ["Mg", 0.0574, 0.8948, 0.7947], ["Mg", 0.8081, 0.6848, 0.8258], ["Mg", 0.6432, 0.6067, 0.4793], ["Mg", 0.5704, 0.4799, 0.7168], ["Mg", 0.9639, 0.3942, 0.8363], ["La", 0.8568, 0.4537, 0.7363], ["O", 0.6975, 0.1294, 0.8028], ["Mg", 0.1103, 0.6518, 0.4817], ["O", 0.0459, 0.5044, 0.4557], ["O", 0.4513, 0.0233, 0.8005], ["O", 0.4486, 0.0391, 0.8896], ["O", 0.4212, 0.1031, 0.7082], ["Mg", 0.9959, 0.1707, 0.7994], ["O", 0.4692, 0.806, 0.7309], ["Mg", 0.2574, 0.4766, 0.6791]]}, "definitions": "The barrier for holes is the channel's valence edge less the insulator's, and that for electrons is the insulator's conduction edge less the channel's. By our own rule, the glass's valence edge passes over one filled level for every 20 anions, which in oxides usually puts it 0.2 to 0.7 eV under the highest, and with nitrogen can put it further. Its conduction edge passes over up to as many empty levels that are spread over fewer than ten atoms.", "run_times": ["r²SCAN and HSE06 on the channel's crystal in our DFT code (8 atoms): 26 s on 16 vCPUs (Intel Xeon).", "melt, quench and vibrations of the glass with PET-MAD, 6 runs (132 atoms): 1,288 to 1,425 s each on 4 vCPUs (Intel Xeon).", "r²SCAN relaxation of the glass in our DFT code, 6 runs (132 atoms): 103 to 543 s each on 16 vCPUs (AMD EPYC).", "levels of the glass in our DFT code, once with HSE06 and twice with dielectric-dependent PBE0, 6 runs (132 atoms): 415 to 891 s each on 16 vCPUs (AMD EPYC, Intel Xeon).", "melt and quench of the insulator on the channel with PET-MAD, 10 runs (253 atoms): 790 to 1,354 s each on 16 vCPUs (AMD EPYC, Intel Xeon).", "r²SCAN relaxation of the stack in our DFT code, 10 runs (253 atoms): 148 to 351 s each on 16 vCPUs (AMD EPYC)."]}